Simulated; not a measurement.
{"formula": "CaF2", "space_group": "Fm-3m", "property": "point defect", "of": {"defect": "F vacancy"}, "method": {"name": "r²SCAN supercell at one k-point, searched from several starting structures in PBEsol, corrected for its size, and set against HSE06's band edges, with the energies of the states that are stable or nearly so from a larger supercell of 117 atoms", "program": "VASP 6.6.1, with our DFT code for the band edges and the permittivity, and pydefect 0.10.1 for the correction", "known_error": "Seven anion vacancies' levels were 0.6 eV from measured ones on average; formation energies were 0.5 eV off for Schottky and Frenkel pairs, nearly all in halides, and a like calculation of neutral oxygen vacancies was 0.8 eV off; those tests had no larger supercell."}, "notes": ["Charges from +1 to −1 were calculated, in a supercell of 60 atoms whose images lie 10.2 Å apart. There, at one mean-value k-point, away from Γ, VASP relaxed six defect structures with PBEsol, and then, with r²SCAN, the best at each charge that the defect held. A relaxation stops, often at its first step in the second functional, once it is predicted to gain under 4 meV more in the first or 8 meV in the second, and that gain is counted. One that runs out of steps may have up to 50 meV left. The size correction (after Kumagai and Oba) uses a static permittivity of 7.2.", "The remaining notes are on the crystal's structure and ground state.", "The gap of a halide in r²SCAN is typically 25 to 35% too narrow, by our tests."], "caution": "Some of these results are doubtful; see the notes after them.", "values": {"host_band_gap_eV": 9.45, "stable_charges": [1, 0, -1], "transition_levels": [{"charges": "+1/0", "above_valence_band_eV": 7.44, "below_conduction_band_eV": 2.01}, {"charges": "0/-1", "above_valence_band_eV": 8.55, "below_conduction_band_eV": 0.9}], "formation_energy_with_fermi_level_at_valence_band_top_eV": {"+1": -6.76, "0": 0.67, "-1": 9.22}, "formation_energy_with_fermi_level_in_mid_gap_eV": -2.04, "growth_for_these_energies": {"favours_the_defect": "most", "chemical_potentials_from_elements_at_0_K_eV": {"F": -6.37}, "in_equilibrium_with": ["elemental Ca"]}, "opposite_growth": {"chemical_potentials_from_elements_at_0_K_eV": {"F": -1.09}, "in_equilibrium_with": ["F₂ gas at 1000 K and 1 bar"], "adds_to_formation_energy_eV": 5.28}, "unpaired_electrons": {"+1": 0, "0": 1, "-1": 0}, "capture_of_a_carrier": {"charge_before": 0, "captures": "hole", "zero_phonon_line_eV": 7.44, "relaxation_energy_eV": 1.86, "mean_phonon_energy_meV": 38, "huang_rhys_factor": 48.4, "classical_barrier_to_nonradiative_capture_eV": 4.18, "emission_peak_if_radiative_eV": 5.58, "emission_width_at_300_K_eV": 0.79}}, "structure": {"cell": {"a": 5.44}, "sites": [["Ca", "4a", 0, 0, 0], ["F", "8c", 0.25, 0.25, 0.25]], "relaxed_in": "r²SCAN", "starting_structure": "a measured one from the Crystallography Open Database"}, "ground_state": {"method": "r²SCAN", "program": "our DFT code", "energy_above_hull_meV_per_atom": 0, "magnetic_order": "none"}, "notes_on_the_results": {"notes": ["Aligned by the mean electrostatic potential, HSE06's valence-band top lies 1.03 eV below r²SCAN's, and its conduction-band bottom 0.38 eV above r²SCAN's, whose gap is 8.03 eV with the supercell's settings. Unless it is said below, a deep level stays put while those edges move, so its depth changes by that edge's shift.", "With r²SCAN, VASP also relaxed the states that are stable or nearly so in a larger supercell, of 117 atoms whose images lie 12.8 Å apart, and corrected them likewise. That changed their energies by −0.01 eV at +1, 0.00 eV at 0 and 0.00 eV at −1. The results include those changes, while the structures, the relaxation that follows a capture and any other state's energy are the first cell's. Counting from the valence-band top, the first cell alone gave (+1/0) at 7.43 eV; (0/−1) at 8.55 eV.", "At a charge of +1, its 4 nearest Ca (at first 2.36 Å away) move about 0.2 Å outwards, and its 6 nearest F (at first 2.72 Å away) move about 0.25 Å inwards. At a charge of 0, with one unpaired electron and 69% of the atoms' spin on four Ca, its 4 nearest Ca (at first 2.36 Å away) move by under 0.05 Å on average, and its 6 nearest F (at first 2.72 Å away) move by under 0.05 Å on average. At a charge of −1, its 4 nearest Ca (at first 2.36 Å away) move about 0.1 Å inwards, and its 6 nearest F (at first 2.72 Å away) move about 0.1 Å outwards.", "At a charge of 0 the defect can capture a hole from the valence-band top, which frees 7.44 eV. The atoms then move, by 3.5 amu^½ Å in mass-weighted distance, and give 1.86 eV to phonons, so the emission peaks at 5.58 eV. Of that relaxation, 0.70 eV is the correction for the cell's size, mostly for the ions' polarisation beyond it. The motion and its forces are only those within the cell. By the forces that set off that motion, the phonons' mean energy is 38 meV, and so the Huang–Rhys factor is 48. That makes the band 0.63 eV wide at half its height in the cold, and 0.79 eV at 300 K. The two states' parabolas cross 4.2 eV up, which is the classical barrier to capture without light. Any error in HSE06's gap passes into these energies. Stiff modes rule the phonons' mean energy, so the Huang–Rhys factor is a lower bound. The hole is taken from its band's edge, though by this method it first traps itself in this crystal, by 1.76 eV, which would lower the zero-phonon line by as much. In our tests in GaN, this method's emission peaks were 0.15 to 0.9 eV too low.", "F₂ is taken as no richer than at 1000 K and 1 bar, and all else is at 0 K. With the Fermi level less than 6.76 eV above the valence-band top, or less than 0.23 eV below the conduction-band bottom, its energy is below zero, so it would form until it had pushed the Fermi level back.", "HSE06 often makes so wide a gap too narrow, by a few tenths of an eV or, in the widest, by over 2 eV, so levels may lie further from one edge or both than is given, and one just inside the true gap may be missed. The edges' error also passes into the formation energies of charged states, and of those with a shallow or localised carrier.", "The remaining notes are on the crystal's structure and ground state.", "Only estimates put some other structures of this formula higher, so one may still be lower. They rest partly on a stored DFT result in our DFT code's r²SCAN+rVV10, shifted by a fit to the scale of our DFT code's r²SCAN, and partly on a structure that a learned potential relaxed, and DFT didn't."]}, "run_times": {"this_property": ["Our DFT code, r²SCAN single point (3 atoms, 6×6×6 k-mesh): 3 s on 4 vCPUs (AMD EPYC).", "Our DFT code, HSE06 single point with band energies (3 atoms, 5×5×5 k-mesh, bands at 3 k-points): 5 s on 16 vCPUs (AMD EPYC).", "Our DFT code, r²SCAN single point with band energies (3 atoms, 432 k-points, bands at 4 k-points): 3 s on 4 vCPUs (AMD EPYC).", "Our DFT code, r²SCAN DFPT Γ-point phonons, permittivity and Born charges with their ground state (3 atoms, 6×6×6 k-mesh, 6×6×6 k-mesh for the density and further k-points of its own for the field's response): 6 s on 4 vCPUs (AMD EPYC).", "pydefect, finite-size charge corrections, 9 runs: 2 s each on 4 vCPUs, summing to 18 s.", "Its runs, timed or not, include those on the perfect crystal, and any on an element, but not those behind its hull of competing phases."]}}